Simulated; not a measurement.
{"formula": "Sc3MgIr8", "space_group": "P3m1", "property": "optical response and colour of a metal", "method": {"name": "r²SCAN", "program": "dft", "known_error": "In our tests on 21 metals, its reflectance near 633 nm missed the measured one by 4 percentage points in the median, but by 19 to 28 in copper, TiN and AuAl₂, and in an earlier test by 38 in VN."}, "notes": ["The spectrum is that of independent particles, without local fields or spin–orbit coupling. The free electrons' damping isn't calculated, but taken as 0.1 eV. The transitions between bands are smeared by 0.1 eV, and their lifetimes, which would smooth peaks and dips, are left out.", "A reflectance is a flat surface's at normal incidence, and the colour is that of its mirror reflection in daylight. They and ε are means over polarisations. The film is free-standing and has that mean ε, and the sunlight is AM1.5G. The sphere is far smaller than the wavelength, and a value for a range is a mean over photon energy. The dip is the lowest clear local minimum from 390 to 750 nm, and its place is only rough.", "The lowest plasmon is taken as the first energy at which ε₁ rises through zero with an ε₂ under 2, or under 5 if that zero is sharp."], "structure": {"cell": {"a": 5.191, "c": 8.451}, "sites": [["Sc", "1a", 0, 0, 0], ["Sc", "1a", 0, 0, 0.366], ["Sc", "1b", "1/3", "2/3", 0.5167], ["Mg", "1b", "1/3", "2/3", 0.8753], ["Ir", "1c", "2/3", "1/3", 0.4352], ["Ir", "1c", "2/3", "1/3", 0.9355], ["Ir", "3d", 0.4953, 0.5047, 0.187], ["Ir", "3d", 0.8373, 0.1627, 0.6861]], "relaxed_in": "r²SCAN", "starting_structure": "a guess, made by putting other elements into another crystal's structure, and relaxing or resizing it with learned potentials"}, "values": {"unscreened_plasma_energy_of_free_electrons_eV": 2.36, "least_unscreened_plasma_energy_over_polarisations_eV": 2.25, "polarisation_of_plasmon_and_onset": "none, as they are those of the mean ε", "lowest_plasmon_eV": null, "interband_onset_eV": null, "reflectance_percent": {"450 nm": 61, "550 nm": 65, "633 nm": 63, "650 nm": 62}, "permittivity_at_633_nm": {"ε1": 1.4, "ε2": 38}, "dip_in_reflectance": {"wavelength_nm": 700, "reflectance_percent": 61}, "interband_ε2": {"0.5 eV": 77, "0.75 eV": 65, "1 eV": 57, "1.25 eV": 52, "1.5 eV": 43, "2 eV": 38, "3 eV": 18, "5 eV": 8.8}, "colour_CIELAB": {"L*": 84, "a*": -1, "b*": 3, "C*": 3}, "sunlight_absorbed_by_an_opaque_piece_percent": 36, "daylight_through_a_10_nm_film_percent": 12, "width_of_hyperbolic_range_eV": 0.0, "absorption_of_a_small_sphere_in_water_um2_per_um3": {"400 to 700 nm": 11, "700 to 1350 nm": 3.1}, "mean_interband_ε2_from_800_to_2500_nm": 57}, "ground_state": {"method": "r²SCAN", "program": "dft", "energy_above_hull_meV_per_atom": 0, "magnetic_order": "none"}, "notes_on_the_results": {"notes": ["The free electrons' plasma energy is 2.36 eV (2.4 across c and 2.2 along c). The mean ε₁ first rises through zero at 0.22 eV, but with an ε₂ of 167 that is too damped to count as a plasmon. The mean ε has no plasmon up to 24 eV.", "The mean ε₂ of the transitions between bands is already over 1 at 0.3 eV, the lowest energy that is looked at, so no onset is given.", "The absorption of a small sphere of it in water has no strong, clear peak between 0.5 and 5 eV, but rises to 60 μm² per μm³ by 5 eV. The sphere's plasmon needs ε₁ near −3.5 and a small ε₂.", "From 0.3 eV, the lowest energy that is looked at, to 0.55 eV, ε₁ is negative for one polarisation and positive for another, and that is the widest of several such stretches. But to count as hyperbolic it has to be larger in size than ε₂ in both, and no such range is 0.05 eV wide. Within that stretch it comes nearest at 0.44 eV, where ε is 40 + 86i across c and −14 + 95i along c.", "The remaining notes are on the crystal's structure and ground state.", "Spin–orbit coupling takes the ground state's density of states at the Fermi level from 0.42 to 0.54 per eV per atom."]}, "run_times": {"this_property": ["r²SCAN single point with independent-particle optics (12 atoms, 375 k-points, 204 bands, k·p interpolation between the k-points): 2.6 min on 4 vCPUs (AMD EPYC)."]}}